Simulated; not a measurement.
{"property": "XPS core-level shifts at a defect", "host": "β-Si₃N₄", "formula": "Si3N4", "space_group": "P6_3/m", "defect": "C on a site of Si next to Hf on a site of Si", "symbol": "C_Si–Hf_Si(-2)", "charge": -2, "series": ["Core-level shifts of C in β-Si₃N₄", "Core-level shifts of Hf in β-Si₃N₄", "Core-level shifts of the host's atoms around a guest on a site of Si next to Hf on a site of Si in β-Si₃N₄"], "method": "Every value is calculated by DFT, and not measured, in the plane-wave PAW program VASP 6.6.1. The cell has 168 sites, on a lattice from r²SCAN in our DFT code, with one mean-value k-point, a cutoff of 410 eV and the PAW files C, Hf_sv_GW, N and Si_GW. The start is the lowest state of this charge in an earlier search of many sites, shapes and spins, in r²SCAN and HSE06. Its relaxation is in the meta-GGA r²SCAN, as a closed shell. That state's bonds, charges and core levels are used to choose at most three atoms, within 5.5 Å of the defect. On that structure, r²SCAN, the screened hybrid HSE06 and the GGA PBEsol give each one's binding energy as the difference of two total energies (ΔSCF), without and with a whole core hole. Its electron leaves the cell, the valence electrons relax, and the atoms and the other core electrons are held. The hole has no spin, and there is no spin–orbit coupling. Such an energy holds a constant of the PAW file, so only its shift is given, from a reference in the same supercell. Our own code aligns each cell with the perfect one by its far atoms' core levels, and takes out the potential of a charged defect's images, as Kumagai and Oba's point charges (Phys. Rev. B 89, 195205) in the crystal's calculated static permittivity. Bader charges are from critic2, with the smooth valence density summed in the whole density's basins, so they can differ from all-electron ones. The warm-ups start from neutral atoms' density, which in a charged cell draws a harmless warning from VASP's mixer (BRMIX).", "definitions": "A positive shift is to a higher binding energy. It's that between two peaks of one sample, with one Fermi level, in the limit of few defects. A defect that moves the Fermi level also moves all the peaks together, which isn't counted. A charged defect's own potential is counted, with no screening by free carriers or by a nearby defect of the other sign. The initial-state part is from the Kohn–Sham core level in the ground state, and the screening part is the rest, which is negative where the electrons screen the hole better than at the reference. The final state is the one that an SCF with a closed shell reached, and there are no satellites, widths or intensities. Few atoms lie beside a dilute defect, so a shift doesn't show that its peak could be seen. A small v is a vacancy.", "lab_check": "This method missed its lab check, whose mark was a mean miss of 25%. On 36 shifts of a host's atom with one or two known bonds changed, r²SCAN's mean miss was 0.63 eV, or 56% of the measured shifts' mean size (59% in HSE06 and 52% in PBEsol). Of the 34 that were measured at 0.3 eV or more, it gave 33 the right sign and 1 almost no shift, but it gave the smaller shift of Si–H in silicon the wrong sign. All are lines of O, C, Si, Ge or As, so no metal's line was checked, and none was measured at a lone defect in a bulk crystal. They are of the same bond at a surface, at an interface or in a film, where its strain, screening and charge differ. Our shift was too large in 13 of the 14 where our defect was charged (mostly O–H), and too small in 15 of the 22 where it was neutral. On 6 shifts between two forms of a guest, mostly in heavily doped or implanted samples, r²SCAN's mean miss was 2.55 eV (89%), with every sign right. Most of that miss is from two shifts in SiO₂ between forms of opposite charge, which it made about 2.5 times too large.", "known_error": "In our tests in r²SCAN, a cell about twice as large moved 35 shifts at 16 charged defects by a mean 0.02 eV (1.5% of their mean size) and at most 0.08, and 12 shifts at 6 neutral ones by a mean 0.04 eV (6%) and at most 0.15, at a deep defect in silicon. A cutoff of 600 eV with harder PAW files for the light elements moved 20 shifts by a mean 0.01 eV (0.7%). Like atoms' core levels in the perfect cells differ by up to 0.04 eV, and mostly by under 0.01, so a shift of under 0.1 eV means little. Searching 61 defects again, with three times the random moves, found a lower state at 7 of their 183 stable charges (4%).", "notes": ["In our tests on a few gas molecules, this PAW file for Hf, with its frozen core, made Hf 4f shifts from the HfO₂ molecule's line about 0.3 eV (19%) larger than all-electron ΔSCF's in PySCF."], "lines": [{"line": "C 1s", "atom": "C1", "which": "the defect's own C", "neighbours_in_r²SCAN": "2 N at 1.31 to 1.38 Å and 1 Si at 2.03 Å", "Bader_charge_in_r²SCAN_e": 0.69, "against": "the line of C_Si(0) in the same crystal", "note": "With the hole the lowest empty level lies only 0.17 eV in PBEsol above the highest filled one, at this k-point. So some charge may have fallen towards that hole, or another final state may lie close by, and this shift is less sure.", "shift_eV": {"r²SCAN": -4.67, "HSE06": -4.6, "PBEsol": -4.58}, "agreement_between_methods": "The three methods agree on the sign. They span 0.09 eV, or 2% of their mean size.", "parts_in_r²SCAN_eV": {"initial_state": -4.55, "screening": -0.12}, "alignment_and_images_included_in_r²SCAN_eV": -0.73, "reference_sites_in_r²SCAN": [{"neighbours": "4 N at 1.52 to 1.54 Å", "Bader_charge_e": 1.2}]}, {"line": "Hf 4f", "atom": "Hf2", "which": "the defect's own Hf", "neighbours_in_r²SCAN": "5 N at 2.02 to 2.29 Å", "Bader_charge_in_r²SCAN_e": 2.41, "against": "the line of Hf_Si(0) in the same crystal", "shift_eV": {"r²SCAN": -0.18, "HSE06": -0.11, "PBEsol": -0.23}, "agreement_between_methods": "The three methods agree on the sign. They span 0.12 eV, or 69% of their mean size.", "parts_in_r²SCAN_eV": {"initial_state": -0.03, "screening": -0.15}, "alignment_and_images_included_in_r²SCAN_eV": -0.88, "reference_sites_in_r²SCAN": [{"neighbours": "5 N at 1.98 to 2.85 Å", "Bader_charge_e": 2.3}]}, {"line": "N 1s", "atom": "N3", "which": "the N whose bonds the defect changes most, or one of several such, which is on or near a site of its own, 1.3 Å from the nearest part of the defect", "neighbours_in_r²SCAN": "1 C at 1.31 Å, 1 Si at 1.74 Å and 1 Hf at 2.11 Å", "Bader_charge_in_r²SCAN_e": -1.75, "against": "the line of N on the same kind of site in the perfect crystal", "shift_eV": {"r²SCAN": -0.5, "HSE06": -0.46, "PBEsol": -0.49}, "shift_from_the_mean_line_of_all_its_sites_eV": {"r²SCAN": -0.81, "HSE06": -0.77, "PBEsol": -0.78}, "agreement_between_methods": "The three methods agree on the sign. They span 0.04 eV, or 8% of their mean size.", "parts_in_r²SCAN_eV": {"initial_state": -0.21, "screening": -0.29}, "alignment_and_images_included_in_r²SCAN_eV": -0.81, "reference_sites_in_r²SCAN": [{"share": 0.75, "neighbours": "3 Si at 1.73 to 1.74 Å", "Bader_charge_e": -2.31, "shift_from_the_mean_eV": 0.1}, {"is_this_atom's": true, "share": 0.25, "neighbours": "3 Si at 1.73 Å", "Bader_charge_e": -2.31, "shift_from_the_mean_eV": -0.3}]}], "structure_in_r²SCAN": {"shape": "One C lies between the sites, with 2 N at 1.31 to 1.38 Å and 1 Si at 2.03 Å. One Hf lies 0.71 Å from a 4-fold site of Si, with 5 N at 2.02 to 2.29 Å. A 4-fold site of Si is empty, 1.75 Å from the C and 2.30 Å from the Hf. Those two atoms are 3.19 Å apart.", "largest_force_eV_per_Å": 0.03, "triplet_above_the_closed_shell_at_this_structure_and_k_point_eV": 2.46, "nearest_and_most_shifted_atoms": {"columns": "atom, x, y and z (Å from the defect's middle), Bader charge (e), and initial-state shift (eV; C 1s, Hf 4f, N 1s and Si 2p) from its own site in the perfect crystal, or for one of the defect's own atoms from its reference", "rows": ["C1 0.586 1.292 0.585 +0.69 -4.55", "Hf2 0.083 -1.735 -0.286 +2.41 -0.03", "N3 0.941 0.171 0.004 -1.75 -0.21", "N4 -0.587 1.459 1.286 -1.95 -0.30", "N5 -1.944 -0.875 -0.283 -2.15 -1.58", "N6 -0.691 1.479 -1.863 -2.22 -3.35", "N7 -0.439 -2.825 1.330 -2.12 -1.33", "Si8 1.996 2.676 1.046 +3.06 -1.04", "N9 -0.432 -2.819 -1.927 -2.13 -1.50", "N10 2.055 -2.891 -0.294 -2.19 -1.38", "Si11 2.649 0.315 -0.304 +3.08 -1.09", "Si12 -0.878 3.194 1.170 +3.08 -0.86", "N13 2.763 1.991 -0.418 -2.30 -1.57", "Si14 -0.701 0.400 2.643 +3.08 -0.65", "N15 0.706 3.858 1.161 -2.30 -0.99", "N16 2.187 1.802 2.613 -2.29 -0.91", "Si17 -0.695 0.494 -3.143 +3.07 -1.78", "Si18 -0.846 3.086 -1.766 +3.07 -1.72"]}, "references": {"C_Si(0)": "One C lies on a 4-fold site of Si, with 4 N at 1.52 to 1.54 Å.", "Hf_Si(0)": "One Hf lies on a 4-fold site of Si, with 5 N at 1.98 to 2.85 Å."}, "primitive_cell_Å": ["0.0000 0.0000 -2.9061", "3.8027 -6.5865 0.0000", "-7.6055 0.0000 0.0000"], "supercell_matrix": [[0, 2, 1], [0, 1, -1], [-4, -1, 0]], "nearest_image_Å": 13.2}, "run_times": ["r²SCAN relaxation in VASP, with core levels and a triplet's single point, 2 runs (168 atoms): 580 to 1,091 s each on 16 vCPUs (AMD EPYC).", "r²SCAN relaxation of the perfect cell in VASP, with core levels and Bader charges (168 atoms): 447 s on 16 vCPUs (AMD EPYC).", "r²SCAN relaxation in VASP, with core levels, a triplet's single point and Bader charges (168 atoms): 821 s on 16 vCPUs (AMD EPYC).", "r²SCAN single point in VASP, and its Bader charges in critic2, 4 runs (168 atoms): 226 to 265 s each on 16 vCPUs (AMD EPYC, Intel Xeon).", "r²SCAN single points without a core hole and with each, in VASP, from a semilocal warm-up, 4 runs (168 atoms): 496 to 1,435 s each on 16 vCPUs (AMD EPYC).", "HSE06 single point without a core hole, in VASP, from a semilocal warm-up, 4 runs (168 atoms): 684 to 5,092 s each on 16 vCPUs (AMD EPYC, Intel Xeon).", "HSE06 single point with a core hole, in VASP, from a semilocal warm-up, 7 runs (168 atoms): 727 to 1,271 s each on 16 vCPUs (AMD EPYC, Intel Xeon).", "PBEsol single points without a core hole and with each, in VASP, from a semilocal warm-up, 4 runs (168 atoms): 242 to 619 s each on 16 vCPUs (AMD EPYC, Intel Xeon).", "PBEsol single point without a core hole, in VASP, from a semilocal warm-up (168 atoms): 168 s on 16 vCPUs (AMD EPYC)."]}